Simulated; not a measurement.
{"step": "MoOCl3* → MoCl3* + O*", "face": "Mo₃Si(110)", "about": "Part of a network of reactions for the thermal atomic layer deposition of Mo3Si on itself. The slab was cut from the crystal at rev-vdW-DF2's lattice (a = 4.891 Å), and is 6.7 Å thick, with its lowest 44% of atoms held and Si outermost. In rev-vdW-DF2 it had the lowest surface energy of 15 endings of 5 low-index faces that aren't polar, each in its smallest cell, at chemical potentials midway between those of the film's equilibria with its two neighbouring solids. In rev-vdW-DF2's tests of this slab with Cl, CO and an adatom, a finer k-mesh than the energies' moved an energy of adsorption by up to 0.008 eV (0.5%), a wider cell (where the site was the same) by 0.005 eV (0.3%), and more held layers by 0.05 eV (3.1%), where the percentages are of those energies' mean size.", "method": "Plane-wave PAW DFT in our DFT code. rev-vdW-DF2 made the structures and vibrations, from starts that learned potentials proposed, and r²SCAN+rVV10, optB88-vdW and RPBE are single points on those structures. optB88-vdW is close kin to rev-vdW-DF2, so their agreement shows little, and RPBE has no dispersion, so it binds large fragments too weakly. A star marks what is adsorbed. Each fragment is alone in its cell on a clean face, where a film that grows is crowded and rough. Energies are electronic, with no zero-point energy unless they say so. The slab is Mo48Si24, with its lowest 32 atoms held, in a cell of 1.35 nm² by 22.5 Å, with a dipole correction. Its k-mesh is 2×2 shifted for structures and 3×3 shifted for energies, which are extrapolated from a Gaussian smearing of 0.2 eV. Each energy had a search for lower electronic states. rev-vdW-DF2's also tested for a magnet, and the other methods have spin only where it found one. Wavenumbers are with the slab held still, so by the reduced mass the stretch of a bond to one of its atoms is too low, by up to about half where that atom is much the lighter. Reactants and products are each at their lowest found, and apart, from runs that aren't among those timed here. For a metal complex that any cycle doses, a whole silane, H2, O2, O3 and N2O, that is only among the forms in which it lands from the gas. Free molecules and solids were relaxed in rev-vdW-DF2 too, in cells and meshes of their own, and each method has one cutoff for them and the slab. Atoms count as bonded within 1.22 times the sum of their covalent radii plus 0.1 Å, and hollows of different stacking aren't told apart.", "search": "The learned potential PET-MAD began 18 scans and 40 guesses with the bonds half made, and refined the lowest, which it also tried at 24 other places. Another learned potential climbed from 32 copies of the lowest tops. DFT tried 2 of the lowest paths, and a lower one may exist. Moves between sites and conformers are taken to be faster than the step. One calculator jumped between all these structures, which is the likely cause of any warning on its trajectory's energy.", "known_errors": ["Against 15 barriers of small molecules on Ru, Rh, Ir and NiAl, derived from measurements (three are those of functionals that match molecular beams, one of them RPBE), the mean absolute error was 0.41 eV (46% of the mean size) in rev-vdW-DF2, 0.50 (55%) in r²SCAN+rVV10, 0.35 (39%) in optB88-vdW and 0.16 (18%) in RPBE. On average rev-vdW-DF2 put the 7 from the gas 0.56 eV (77%) too low, the 5 splittings on the surface 0.29 eV (31%) too low and the 3 recombinations 0.28 eV (22%) too high. In rev-vdW-DF2, 29 differences between them of over 0.2 eV (0.87 on average) were 58% off, and 86% had the right sign. So rev-vdW-DF2 missed our pass mark (0.2 eV and 25%, with differences under 50% off and 85% right in sign). RPBE met it. Trends between faces are barely tested. No measured case had a halogen, a precursor or a large ligand, or was on Mo or a silicide.", "In all 26 whole reactions that were checked against tabulated enthalpies (of metal halides, carbonyls and RuO₄), all four methods put the way from the gaseous precursor to the film too far uphill, by a mean 1.6 to 1.9 eV a molecule (47% to 57% of the mean size). Their spread doesn't show this error, and how it's shared among the steps is unknown.", "A random 162 steps were searched again on PET-MAD alone, about three times as hard and from another seed. In rev-vdW-DF2 its top was over 0.1 eV lower (about 14% of a typical barrier) in 24, and that much higher in 11. Only 10 of the lower ones were converged saddles that lead to the products, and those were at most 0.5 eV lower.", "As a test of the program alone, VASP made r²SCAN+rVV10 single points on the same structures for 1099 steps of smaller fragments without spin. Its barriers differed from our DFT code's by a mean 0.004 eV (0.6% of their mean size), and by at most 0.03."], "outcome": "The top is a saddle that was converged on DFT's forces, with a negative curvature along its mode. DFT relaxations from its two sides gave the structures before and after it. Those could stop at 0.05 eV/Å, so either may be a shelf and no true minimum.", "top_above_the_reactants_eV": {"rev-vdW-DF2": 0.72, "r²SCAN+rVV10": 0.72, "optB88-vdW": 0.64, "RPBE": 0.4, "range": "0.32 eV, 52% of their mean size (0.08 eV without RPBE)"}, "top_above_the_free_molecule_eV": {"rev-vdW-DF2": -2.52, "r²SCAN+rVV10": -2.53, "optB88-vdW": -2.54, "RPBE": -0.79, "range": "1.75 eV, 84% of their mean size (0.02 eV without RPBE)", "signs": "agree"}, "reaction_energy_eV": {"rev-vdW-DF2": -0.13, "r²SCAN+rVV10": -0.08, "optB88-vdW": -0.13, "RPBE": -0.31, "range": "0.23 eV, 142% of their mean size (0.05 eV without RPBE)", "signs": "agree"}, "rates": {"about": "By transition-state theory, at kT/h over the highest in free energy of the top and the two sides, with no tunnelling, diffusion or count of equivalent paths. Where two fragments meet, a constant is per site, and is to be multiplied by both coverages. The adsorbate's atoms vibrate harmonically on a rigid slab, with imaginary modes and those under 50 cm⁻¹ raised to that, which understates the entropy of what is loosely bound.", "°C": [200, 300, 400], "forward": {"rev-vdW-DF2_zero_point_change_to_the_top_eV": -0.02, "rev-vdW-DF2_prefactor_over_the_top_at_300_°C_per_s": "2.1e+13", "log10_rate_constant_per_s": {"rev-vdW-DF2": [5.8, 7.2, 8.1], "r²SCAN+rVV10": [5.9, 7.2, 8.1], "optB88-vdW": [6.7, 7.9, 8.7], "RPBE": [9.2, 10.0, 10.5], "range": [3.4, 2.8, 2.4], "range_without_RPBE": [0.9, 0.7, 0.6]}}, "backward": {"rev-vdW-DF2_zero_point_change_to_the_top_eV": -0.01, "rev-vdW-DF2_prefactor_over_the_top_at_300_°C_per_s": "5.3e+12", "log10_rate_constant_per_s": {"rev-vdW-DF2": [3.7, 5.3, 6.4], "r²SCAN+rVV10": [4.3, 5.8, 6.8], "optB88-vdW": [4.6, 6.0, 7.0], "RPBE": [5.2, 6.5, 7.4], "range": [1.5, 1.2, 1.0], "range_without_RPBE": [0.9, 0.7, 0.6]}}, "from_the_gas": {"about": "Of an ideal gas that is trapped at every collision, and then either leaves or takes this step, on 15 sites a nm².", "collisions_per_site_and_s_at_10_Pa": [5500.0, 5000.0, 4600.0], "log10_chance_per_collision": {"rev-vdW-DF2": [0.0, 0.0, 0.0], "r²SCAN+rVV10": [0.0, 0.0, 0.0], "optB88-vdW": [0.0, 0.0, 0.0], "RPBE": [0.0, -0.3, -1.0], "range": [0.0, 0.3, 1.0], "range_without_RPBE": [0.0, 0.0, 0.0]}}}, "in_rev-vdW-DF2": {"apart": {"MoOCl3*": "Mo to 4 Mo and 2 Si; Cl to 1 Mo (×2); Cl to 1 Si; O to 2 Mo and 1 Si", "MoCl3*": "Mo to 4 Mo and 2 Si; Cl to 1 Mo (×2); Cl to 1 Si", "O*": "O to 2 Mo and 1 Si"}, "along_the_path": {"before": {"eV_against_the_top_on_the_structures_mesh": -0.54, "parting_Mo1–O5_Å": 2.1, "bonded": "Mo to 3 Mo and 1 Si; Cl to 1 Mo (×2); O to 1 Mo and 1 Si"}, "top": {"eV_against_the_top_on_the_structures_mesh": 0.0, "parting_Mo1–O5_Å": 2.76, "bonded": "Mo to 3 Mo and 1 Si; Cl to 1 Mo (×2); O to 2 Mo and 1 Si"}, "after": {"eV_against_the_top_on_the_structures_mesh": -0.08, "parting_Mo1–O5_Å": 3.19, "bonded": "Mo to 3 Mo and 1 Si; Cl to 1 Mo (×2); O to 2 Mo and 1 Si"}}, "at_the_top": {"bonds_to_the_slab_Å": {"Mo1–Mo(s)": [2.43, 3.09, 3.44], "Mo1–Si(s)": [2.5], "Cl2–Mo(s)": [2.57], "Cl3–Mo(s)": [2.53], "O5–Si(s)": [1.67], "O5–Mo(s)": [2.13, 2.53]}, "own_bonds_Å": {"Mo1–Cl2": 2.44, "Mo1–Cl3": 2.41, "Mo1–Cl4": 2.31}, "bader_charge_e": -1.85, "bader_charges_e": {"Mo1": 1.06, "Cl2": -0.54, "Cl3": -0.52, "Cl4": -0.5, "O5": -1.36}, "work_function_eV": {"clean": 4.7, "with_it": 5.29}, "d_band_centre_of_the_bonded_atoms_when_clean_eV": -0.31, "largest_move_of_a_slab_atom_Å": 0.25, "wavenumbers_cm-1": "154i 44 62 77 102 109 144 184 194 211 262 297 361 379 629", "structure_Å": "Mo1 0.00 0.00 1.58; Cl2 -1.46 1.88 2.11; Cl3 2.35 -0.17 2.08; Cl4 -0.49 -1.27 3.45; O5 -2.43 -0.96 0.67; Mo(s) -0.74 -0.75 -0.61; Mo(s) -1.57 2.33 -0.42; Mo(s) 2.31 -0.41 -0.43; Si(s) 0.89 1.70 -0.03; Mo(s) -3.20 -2.02 -1.49; Si(s) -3.33 0.28 0.01"}}, "run_times": ["a search for a fragment's poses with the learned potential PET-MAD (77 atoms): 956 s on 16 vCPUs (AMD EPYC).", "a search for a step's saddles with the learned potential PET-MAD (77 atoms): 486 s on 16 vCPUs (AMD EPYC).", "rev-vdW-DF2 search for a saddle and its ends in our DFT code, with the learned potential PET-MAD choosing the steps (77 atoms): 2,420 s on 16 vCPUs (AMD EPYC).", "rev-vdW-DF2 relaxation of a slab in our DFT code (72 atoms): 31 s on 16 vCPUs (AMD EPYC).", "rev-vdW-DF2 single point on a slab in our DFT code, with a search for lower electronic states, 3 runs (72 to 77 atoms): 19 to 408 s each on 16 vCPUs (AMD EPYC).", "r²SCAN+rVV10 single point on a slab in our DFT code, with a search for lower electronic states, 2 runs (72 to 77 atoms): 95 to 239 s each on 16 vCPUs (AMD EPYC).", "optB88-vdW single point on a slab in our DFT code, with a search for lower electronic states, 2 runs (72 to 77 atoms): 30 to 73 s each on 16 vCPUs (AMD EPYC).", "RPBE single point on a slab in our DFT code, with a search for lower electronic states, 2 runs (72 to 77 atoms): 39 to 47 s each on 16 vCPUs (AMD EPYC).", "searches for saddles and their ends with a learned potential, and not DFT (77 atoms): 25 s on one shared H100.", "rev-vdW-DF2 force constants of an adsorbate by finite differences in our DFT code (77 atoms): 701 s on 16 vCPUs (AMD EPYC)."]}